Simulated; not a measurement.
{"formula": "LuGeO3Cl", "space_group": "C2/m", "property": "effective masses", "method": {"name": "r²SCAN without spin–orbit coupling or phonons, as the bare bands' conductivity masses, averaged over each edge's carriers at 300 K", "program": "The DFT code and BoltzTraP2 26.3.1", "known_error": "In our tests against HSE06 with spin–orbit coupling, r²SCAN's mean masses were 8% off for the electrons of 12 semiconductors and 13% off for the holes of nine, which were mostly too light."}, "notes": ["A carrier's mass is the harmonic mean over directions.", "The distance to the next band is the least at one k-point, among the states within 0.1 eV of the edge.", "r²SCAN puts lutetium's filled 4f level too high, so it may form the valence top here or mix into it, where a real crystal's doesn't.", "Coordinates of k are in the reciprocal axes of the conventional cell.", "The remaining notes are on the crystal's structure and ground state.", "The gap in r²SCAN is typically 20 to 30% too narrow, by our tests."], "structure": {"cell": {"a": 9.488, "b": 3.817, "c": 9.595, "beta": 106.21}, "sites": [["Lu", "4i", 0.2202, 0, 0.2052], ["Ge", "4i", 0.3776, 0, 0.5594], ["O", "4i", 0.1696, 0, 0.4435], ["O", "4i", 0.3469, 0, 0.7385], ["O", "4i", 0.4202, 0, 0.3789], ["Cl", "4i", 0.1136, 0, 0.9045]], "relaxed_in": "r²SCAN", "starting_structure": "a calculated one, made by putting other elements into a structure from the Materials Project or the Crystallography Open Database and relaxing it with the learned potential PET-OMat"}, "values": {"electron_mass_mₑ": 0.51, "electron_masses_by_direction_mₑ": {"at 9° from a": 0.43, "along b": 0.47, "at 9° from the normal to the ab plane": 0.7}, "electron_density_of_states_mass_mₑ": 0.5, "effective_density_of_conduction_states_at_300_K_per_cm3": 8.9e+18, "conduction_bottom_at": "Γ", "distance_to_the_next_conduction_band_eV": 0.78, "hole_mass_mₑ": 2.7, "hole_masses_by_direction_mₑ": {"along [101]": 1.9, "along b": 2.1, "along [10−1]": 7.7}, "hole_density_of_states_mass_mₑ": 4.6, "effective_density_of_valence_states_at_300_K_per_cm3": 2.5e+20, "valence_top_at": "near k = (0.25, 0, −0.33)", "distance_to_the_next_valence_band_eV": 0.06}, "ground_state": {"method": "r²SCAN", "program": "dft", "energy_above_hull_meV_per_atom": 32, "magnetic_order": "none"}, "run_times": {"this_property": ["r²SCAN single point with band energies, 5 runs (12 atoms, 48 k-points): from 6 s (bands at 264 k-points) to 19 s (bands at 320 k-points) on 16 vCPUs (Intel Xeon), summing to 53 s.", "r²SCAN single point with band energies (12 atoms, 48 k-points, bands at 1 k-point): 7 s on 4 vCPUs (Intel Xeon).", "BoltzTraP2, band interpolation and Boltzmann transport (12 atoms, 5 bands, 630 irreducible k-points): 8 s on 4 vCPUs (Intel Xeon).", "Together these used 15 vCPU-minutes."]}}